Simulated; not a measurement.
{"formula": "BaTiO3", "space_group": "C2/c", "property": "lattice thermal conductivity", "of": {"temperature_K": 300}, "method": {"name": "the phonons' Boltzmann equation with three-phonon, four-phonon and isotope scattering, and wave-like tunnelling between branches, on forces from r²SCAN", "program": "The DFT code, phono3py 4.13 and FourPhonon 1.3, with our own scripts for the force constants", "known_error": "In our test of r²SCAN near 300 K on 7 crystals with such strongly damped phonons, it was typically a factor of 1.4 from the measured value, and mostly too low."}, "notes": ["The crystal is taken as perfectly ordered, and any mixing of its elements on one kind of site, as in a solid solution, would usually lower the conductivity, and greatly if their masses differ widely.", "The conductivity is a mean over directions, for the perfect lattice as it is at 0 K, whether or not that survives to this temperature.", "The force constants were fitted to the forces in 70 randomly displaced supercells, with Born charges found by perturbation theory with r²SCAN.", "The strongest bonds set the cubic forces' share, which says little of a loosely held atom.", "The carriers' medians are weighted by the heat that each mode carries, and that of the free path needn't be the product of the other two. These medians follow whichever modes still carry the heat, so more scattering can raise them.", "The carriers' speed along a direction is only its part that way, and the figures that name no direction are of the mean.", "Branches are counted from the lowest at each wavevector.", "The phonons' mesh has 450 wavevectors, and a listed mode's share of the heat is that of all its equivalent wavevectors together. The modes nearest Γ also stand for the longer waves that the mesh misses, so their shares, and those of the lowest frequencies, depend on the mesh. The four-phonon rates are sampled at random, so the lifetime and share of a mode that is scattered mostly that way can be far off.", "Tunnelling between branches is in the conductivity, and is left out of the shares of the heat and of the medians.", "An element's sites are numbered in the order in which the structure lists them.", "Wavevectors q are in the reciprocal axes of the conventional cell.", "The remaining notes are on the crystal's structure and ground state.", "The crystal lies 136 meV per atom above another structure of this formula, a measured one (COD 9016624) in space group R3m.", "In a wide-gap oxide of Ti, V, Nb, Ta, Mo or W, the gap in r²SCAN is typically 0 to 15% below the measured edge of absorption, by our tests."], "caution": "Some of these results are doubtful; see the notes after them.", "structure": {"cell": {"a": 10.961, "b": 11.136, "c": 5.172, "beta": 91}, "sites": [["Ba", "8f", 0.2194, 0.115, 0.3095], ["Ti", "4e", 0, 0.4298, 0.25], ["Ti", "4e", 0, 0.7903, 0.25], ["O", "8f", 0.0644, 0.2905, 0.4689], ["O", "8f", 0.1084, 0.4695, 0.9721], ["O", "8f", 0.1294, 0.117, 0.8328]], "relaxed_in": "r²SCAN", "starting_structure": "a calculated one from the Alexandria database"}, "values": {"conductivity_W_per_m_K": 1.6, "conductivity_by_axis_W_per_m_K": {"a": 1.2, "b": 1.2, "c": 2.5}, "isotopically_pure_conductivity_W_per_m_K": 1.6, "conductivity_in_100_nm_grains_W_per_m_K": 1.5, "conductivity_by_axis_within_one_100_nm_grain_W_per_m_K": {"a": 1.1, "b": 1.1, "c": 2.2}, "frequency_below_which_heat_is_carried_in_100_nm_grains_cm-1": {"50%": 71, "90%": 368}, "percent_of_heat_by_the_lowest_three_branches_in_100_nm_grains": 37, "lattice_thermal_diffusivity_mm2_per_s": 0.77, "isochoric_heat_capacity_MJ_per_m3_K": 2.09, "heat_carriers": {"median_free_path_nm": 3.5, "median_speed_km_per_s": 2.3, "median_lifetime_ps": 2.3, "percent_of_heat_capacity_that_carries_half_the_heat": 3.0}, "heat_carriers_along_the_best_direction": {"median_speed_km_per_s": 2.0, "median_lifetime_ps": 1.7, "percent_of_heat_capacity_that_carries_half_the_heat": 2.7}, "heat_carriers_along_the_worst_direction": {"median_speed_km_per_s": 1.5, "median_lifetime_ps": 2.7, "percent_of_heat_capacity_that_carries_half_the_heat": 0.9}, "frequency_below_which_heat_is_carried_cm-1": {"50%": 61, "90%": 354}, "percent_of_heat_by_frequency_cm-1": {"0 to 50": 40, "50 to 100": 23, "100 to 150": 8, "150 to 200": 5, "200 to 250": 3, "250 to 300": 5, "300 to 350": 4, "350 to 400": 3, "400 to 450": 2, "450 to 500": 1, "over 500": 4}, "percent_of_heat_by_branch": {"1": 14, "2": 16, "3": 10, "4": 15, "5": 3, "6": 2, "7 to 60": 40}, "modes_that_carry_the_most_heat": [{"branch": 1, "at": "q = (0, 0, 1/9)", "equivalent_wavevectors": 2, "frequency_cm-1": 22, "speed_km_per_s": 3.1, "lifetime_ps": 29, "percent_of_heat": 3.1}, {"branch": 4, "at": "q = (1/5, 0, 0)", "equivalent_wavevectors": 2, "frequency_cm-1": 33, "speed_km_per_s": 5.4, "lifetime_ps": 11, "percent_of_heat": 3.0}, {"branch": 2, "at": "q = (0, 0, 1/9)", "equivalent_wavevectors": 2, "frequency_cm-1": 22, "speed_km_per_s": 3.1, "lifetime_ps": 22, "percent_of_heat": 2.3}, {"branch": 4, "at": "q = (0, 0, 1/9)", "equivalent_wavevectors": 2, "frequency_cm-1": 42, "speed_km_per_s": 4.6, "lifetime_ps": 9.1, "percent_of_heat": 2.1}, {"branch": 4, "at": "q = (0, 1/5, 1/9)", "equivalent_wavevectors": 4, "frequency_cm-1": 50, "speed_km_per_s": 4.0, "lifetime_ps": 6.2, "percent_of_heat": 1.7}, {"branch": 3, "at": "q = (0, 1/5, 0)", "equivalent_wavevectors": 2, "frequency_cm-1": 28, "speed_km_per_s": 4.5, "lifetime_ps": 9.6, "percent_of_heat": 1.7}, {"branch": 1, "at": "q = (1/5, 0, 0)", "equivalent_wavevectors": 2, "frequency_cm-1": 4, "speed_km_per_s": 5.2, "lifetime_ps": 6.3, "percent_of_heat": 1.6}, {"branch": 4, "at": "q = (1/5, 1/5, 0)", "equivalent_wavevectors": 4, "frequency_cm-1": 47, "speed_km_per_s": 4.5, "lifetime_ps": 3.6, "percent_of_heat": 1.1}], "heat_capacity_weighted_anharmonic_linewidth_percent_of_frequency": 4.4, "cubic_forces_at_classical_thermal_displacements_percent_of_harmonic": 15, "four_phonon_percent_of_heat_carrying_phonons_scattering": 19, "tunnelling_percent_of_conductivity": 31}, "measured": ["Measured on BaTiO3 (P4mm): thermal conductivity 6.2 W/(m K) (300 K).", "Measured on BaTiO3 (P4mm): thermal conductivity 5 W/(m K) (single crystal, in the basal plane, 300 K, steady state).", "Measured on BaTiO3 (P4mm): thermal conductivity 4 W/(m K) (along c, 300 K, steady state).", "Measured on BaTiO3 (P4mm): thermal conductivity 4.8 W/(m K) (250 K).", "Measured on BaTiO3 (P4mm): thermal conductivity 3.9 W/(m K) (single crystal, in the basal plane, 295 K, frequency-domain thermoreflectance).", "Measured on BaTiO3 (P4mm): thermal conductivity 0.048 W/(cm K), or 4.8 W/(m K) (polycrystal, 300 K).", "Measured on BaTiO3 (P4mm): thermal conductivity 2.6 W/(m K) (single crystal, along c, 295 K, frequency-domain thermoreflectance)."], "ground_state": {"method": "r²SCAN", "program": "dft", "energy_above_hull_meV_per_atom": 136, "magnetic_order": "none"}, "notes_on_the_results": {"notes": ["The conductivity would be 24% higher without four-phonon scattering, and 1% lower in the relaxation-time approximation.", "Our own correction for the longest sound waves, which phono3py's mesh samples poorly, gives 8% of the conductivity.", "The grains' walls are taken to scatter every phonon. The conductivity in grains includes 0.50 W/(m K) of tunnelling, which was calculated again with the walls' scattering added to the modes' widths. The values by axis within one grain include tunnelling.", "Tunnelling isn't calculated again for the mean values without four-phonon scattering and with one isotope of each element, but is held at 0.49 W/(m K).", "By the fitted force constants, the lowest optical mode at Γ is 21 cm⁻¹, with 65% of its kinetic energy on Ba and 32% on O (19% on O3 and 11% on O1); and the lowest mode of the waves that double the cell, at q = (1/2, 1/2, 0), is 33 cm⁻¹, with 59% of its kinetic energy on Ba, 26% on O (12% on O3) and 15% on Ti. Under 40 cm⁻¹ the fit can be off by tens of cm⁻¹, and can hide a weak instability. A mode can be low because its atoms are heavy, so these shares needn't show which atom is held most loosely.", "At 300 K its phonons are strongly damped. Heat then also shifts their frequencies, which is left out, and can change the value by a third or more.", "A separate calculation of its harmonic spectrum, by frozen waves, found no imaginary mode at its own wavevectors."]}, "run_times": {"this_property": ["Drawing of randomly displaced supercells: 2 s on 4 vCPUs (AMD EPYC).", "r²SCAN single point, 64 runs: from 5 s (60 atoms, 6 k-points) to 42 s (100 atoms, 2×2×2 k-mesh) on 16 vCPUs, summing to 16 min.", "r²SCAN single point, 10 runs: from 26 s to 35 s (both of those: 60 atoms, 4 k-points) on 4 vCPUs (Intel Xeon), summing to 5.0 min.", "r²SCAN DFPT permittivity and Born charges with their ground state (20 atoms, 30 k-points, further k-points of its own for the field's response): 14 s on 16 vCPUs (Intel Xeon).", "phono3py and FourPhonon, phonon Boltzmann transport with three-phonon scattering and randomly sampled four-phonon processes, after a fit of force constants to given forces (20 atoms, 450 three-phonon q-points): 7.6 min on 16 vCPUs (AMD EPYC).", "Together these used 6.7 vCPU-hours."]}}